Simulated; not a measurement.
{"formula": "Ca4RhAu3", "space_group": "R-3m", "property": "electric field gradients and quadrupole couplings", "method": {"name": "r²SCAN", "program": "dft", "known_error": "In our tests on 74 crystals, 83 quadrupole couplings of various elements lay typically 10% from the measured ones, and within 25% four times in five, though small ones can be far off."}, "notes": ["Spin–orbit coupling is left out, which can move the gradients at and beside Au. In our tests it moved some heavy elements' by next to nothing, and Bi's in Bi₂Se₃ by over half."], "caution": "Some of these results are doubtful; see the notes after them.", "values": {"sites": null}, "structure": {"cell": {"a": 5.027, "c": 24.657}, "sites": [["Ca", "6c", 0, 0, 0.1217], ["Ca", "6c", 0, 0, 0.3724], ["Rh", "3a", 0, 0, 0], ["Au", "3b", 0, 0, 0.5], ["Au", "6c", 0, 0, 0.2514]], "relaxed_in": "r²SCAN", "starting_structure": "a calculated one from the Alexandria database"}, "ground_state": {"method": "r²SCAN", "program": "dft", "energy_above_hull_meV_per_atom": 47, "magnetic_order": "none"}, "notes_on_the_results": {"notes": ["The gradients are for atoms at rest. Vzz is the tensor's principal value of largest size, in 10²¹ V/m², and η its asymmetry. C_Q is the size of eQVzz/h, for ¹⁹⁷Au, which has spin 3/2 and Q = +547 mb (Stone, IAEA, INDC(NDS)-0833, 2021). A site's number counts its element's sites in the structure's order. None is given as a value, since a gradient at Au didn't settle.", "The gradient at Au1 didn't settle, since its Vzz of about +0.43 changes by 0.16 on a coarser mesh of k-points.", "The gradient at Au2 didn't settle, since its Vzz of about 0.00 changes by 0.11 on a coarser mesh of k-points.", "Vzz at other sites: Ca1 −0.54, Ca2 +0.64, Rh +0.63.", "At another element's site that isn't called unsure, a coarser mesh of k-points may change the gradient by up to a quarter, or by 0.04 × 10²¹ V/m² where it is small."]}, "run_times": {"this_property": ["r²SCAN single point with electric field gradients, 2 runs (8 atoms, 800 eV cutoff): 14 s (1,323 k-points) and 23 s (2,048 k-points) on 16 vCPUs (AMD EPYC)."]}}